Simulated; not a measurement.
{"formula": "Co3Si", "space_group": "Pnma", "property": "orbital make-up of the electronic states", "method": {"name": "r²SCAN, with Löwdin's projections of the states", "program": "our DFT code", "known_error": "In our tests on 61 crystals, our DFT code and VASP agreed within 0.05 eV on a centre and 1 point on a share nine times in ten, but another choice of orbitals often changes a share by 10 to 60% of itself, and typically moves a centre by 0.1 eV, or by 0.3 for an early metal's d and 0.7 for a metal's p."}, "notes": ["Our DFT code projects the states on free atoms' orbitals, made orthogonal by Löwdin's method, and our own script averages over energy, so counts and shares are approximate.", "A shell's centre is the mean energy of the middle 80% of its filled states, over all its element's atoms, and its marks are the means around their 10% and 90% points. Its count includes its share of the bonds, so a formally empty shell has one too.", "Energies are from the Fermi level, and states are counted down to −12 eV, or −17 for Si 3p. A shell may have gaps between its marks, so its centre is a mean and needn't be a level. Weight in a distant band can pull a mark far out, and the centre too.", "Densities of states are of both spins, and are converged to about 5%, except beside narrow peaks and in dips. Those at the Fermi level are averaged over about 0.1 eV, so beside a steep edge they take in its tail.", "The rest of the states lies in shells that aren't named, such as most elements' outer s, or in no orbital, as between the atoms. Most metals' empty p shells aren't projected on, so their neighbours' counts and shares take in part of that weight.", "The remaining notes are on the crystal's structure and ground state.", "r²SCAN puts the magnetic metals Cr, Fe and Co too low in energy beside many of their compounds, so one that has been made can seem unstable, most of all where that element is among its competing phases.", "r²SCAN can give a metal moments that are too large, or that the real one lacks, and can choose the wrong order."], "caution": "The crystal's structure or ground state is in some doubt; see the notes after the results.", "structure": {"cell": {"a": 4.702, "b": 7.616, "c": 4.732}, "sites": [["Co", "4c", 0.0137, 0.25, 0.0507], ["Co", "8d", 0.2091, 0.5092, 0.2925], ["Si", "4c", 0.0324, 0.25, 0.5432]], "relaxed_in": "r²SCAN", "starting_structure": "a calculated one from the Alexandria database"}, "values": {"filled_shells": {"Co 3d": {"electrons_per_atom": 7.9, "centre_eV": -2.3, "lower_mark_eV": -4.6, "upper_mark_eV": -0.6}, "Si 3p": {"electrons_per_atom": 3.0, "centre_eV": -4.95, "lower_mark_eV": -7.6, "upper_mark_eV": -2.0}}, "states_at_the_fermi_level_per_eV_per_atom": 0.6, "mean_states_per_eV_per_atom_in_ranges_from_the_fermi_level": {"−1.5 to 0 eV": 1.43, "−0.3 to 0 eV": 0.83, "0 to 0.3 eV": 0.57, "0 to 1.5 eV": 0.69}, "shares_at_the_fermi_level_percent": {"Co 3d": 87, "Si 3p": 4, "the rest": 9}, "states_at_the_fermi_level_per_eV_per_atom_of_its_element": {"Co 3d": 0.71, "Si 3p": 0.085}}, "ground_state": {"method": "r²SCAN", "program": "our DFT code", "energy_above_hull_meV_per_atom": 96, "magnetic_order": "ferrimagnetic"}, "notes_on_the_results": {"notes": ["Within 1.5 eV of the Fermi level the density of states, per eV and atom and averaged over about 0.1 eV, is highest (1.80) at −1.25 eV. It stays above half of that from −2.78 to −0.18 eV, which reaches beyond those 1.5 eV. Within 1.5 eV of the Fermi level it is lowest (0.48) at +0.35 eV.", "The remaining notes are on the crystal's structure and ground state.", "The crystal lies 96 meV per atom above another structure of this formula, one built by analogy with a form of Fe₃Si, in space group Fm-3m.", "In its magnetic order, a distortion shifts atoms by up to 0.02 Å, which is averaged out in the structure that is given."]}, "run_times": {"this_property": ["Our DFT code, r²SCAN single point with density of states (16 atoms, 320 k-points, 1,764-point k-mesh for the density of states, spin-polarised): 5.2 min on 16 vCPUs (Intel Xeon)."]}}